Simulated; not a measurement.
{"formula": "Zr8C2N", "space_group": "C2/m", "property": "surface energy and work function", "of": {"face": "(1 0 0)", "termination": "Zr, with Zr3C at 0.73 Å beneath it as cut"}, "method": {"name": "r²SCAN on a slab", "program": "dft", "known_error": "In our r²SCAN tests, work functions were 0.2 eV too low on average and up to 0.7 (37 faces of 16 crystals), and five elements' mean surface energies within 21% of measurement; compounds' are untested."}, "notes": ["The surface stress is rough: in our test on one face of a metal, it went from 0.8 to 1.9 N/m with the mesh and the thickness.", "The cut breaks 31.2 Zr–Zr (3.23 to 3.43 Å) and 5.2 Zr–C (2.23 Å) bonds per nm², for the two new faces together.", "The slab is bare and stoichiometric. A learned potential (PET-OMat) chose its cut and starting positions, from which r²SCAN relaxed it. A reconstruction may have been missed, and no other thickness was tried."], "values": {"surface_energy_J_per_m2": 1.76, "work_function_eV": 3.5, "tensile_surface_stress_averaged_over_directions_N_per_m": 1.6, "outer_atoms_move_out_from_slab_middle_A": {"Zr": -0.07}}, "structure": {"cell": {"a": 10.449, "b": 7.726, "c": 4.971, "beta": 90.72}, "sites": [["Zr", "4i", 0.1755, 0, 0.7437], ["Zr", "4i", 0.3924, 0, 0.2483], ["Zr", "8j", 0.1025, 0.2082, 0.2404], ["C", "4i", 0.3887, 0, 0.7458], ["N", "2a", 0, 0, 0]], "relaxed_in": "r²SCAN", "starting_structure": "a calculated one from the Alexandria database", "slab": {"atoms": 22, "thickness_A": 10.4, "surface_cell": {"a": 4.97, "b": 7.73, "gamma": 90.0}}}, "ground_state": {"method": "r²SCAN", "program": "dft", "energy_above_hull_meV_per_atom": 102, "magnetic_order": "none"}, "run_times": {"this_property": ["The learned potential PET-OMat, first guess at the structure, which DFT may not use (11 atoms): 10 s on 4 vCPUs (AMD EPYC).", "The learned potential PET-OMat, screening and relaxations of candidate slabs, 3 runs (at most 112 atoms): from 49 s (1 face) to 4.8 min (12 faces) on 16 vCPUs (AMD EPYC), summing to 7.2 min.", "r²SCAN relaxation in a fixed cell, 4 runs (cell with vacuum): from 25 s (33 atoms, 36 k-points, 5 steps) to 1.9 min (44 atoms, 25 k-points, 14 steps) on 16 vCPUs, summing to 3.5 min.", "r²SCAN single point, 8 runs: from 27 s (22 atoms, 77 k-points, cell with vacuum) to 1.7 min (44 atoms, 49 k-points, cell with vacuum) on 16 vCPUs, summing to 7.0 min.", "Together these used 4.7 vCPU-hours.", "These runs were for 4 cuts of its faces together."]}}